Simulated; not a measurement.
{"formula": "ZnS", "space_group": "F-43m", "property": "a dopant's or impurity's charge states, levels and formation energy", "of": {"defect": "interstitial Au"}, "series": ["Guests between the atoms in ZnS (F-43m)", "Au between the atoms in different crystals"], "results": {"r²SCAN": {"method": {"name": "r²SCAN supercell at one k-point, searched from several starting structures in PBEsol, corrected for its size, and set against HSE06's band edges, with the energies of the states that are stable or nearly so from a larger supercell of 128 atoms", "program": "VASP 6.6.1 for the supercells and the alignment of the band edges, and our DFT code for the host's permittivities, gap in HSE06 and competing phases, with our own scripts for the search, the relaxations and the size correction", "known_error": "As it's run here, against 10 measured levels of interstitials (all in Si or Ge), this method was 0.08 eV off on average, or 7% of the gap (18% at worst), where guessing mid-gap is 27% off. Any that it didn't find in the gap (2) count as at its edge. That passed our mark. As it's run here, against 33 measured levels of 4d and 5d metals on a site (21 in Si or Ge), this method was 0.18 eV off on average, or 14% of the gap (35% at worst), and mostly too high, where guessing mid-gap is 26% off. Any that it didn't find in the gap (5) count as at its edge. That passed our mark. The tests of the method as it's run here weren't blind: the calculation, and our rules for which values count, were refined after results on those cases had been seen, though nothing was fitted to them. Formation energies were checked only for 8 interstitial 3d metals in Si, and were 0.43 eV (16%) from measured ones on average, and mostly too low.", "formation_energies": "They are VASP's, all shifted by under 0.01 eV, which is our DFT code's difference from it on single points at a charge of +1, each with its own elements. That is because VASP's PAW files here are lighter."}, "values": {"host_band_gap_in_HSE06_eV": 3.38, "stable_charges": null, "transition_levels": [{"charges": "+1/0", "above_valence_band_eV": null, "below_conduction_band_eV": null}, {"charges": "0/-1", "above_valence_band_eV": null, "below_conduction_band_eV": null}], "formation_energy_with_fermi_level_at_valence_band_top_eV": {"+1": 0.93, "0": null, "-1": 6.87}, "formation_energy_with_fermi_level_in_mid_gap_eV": 2.61, "growth_for_these_energies": {"favours_the_defect": "most", "chemical_potentials_from_elements_at_0_K_eV": {"Au": 0.0}, "in_equilibrium_with": ["elemental Au"]}, "unpaired_electrons": {"+1": 0, "0": 1, "-1": 0}}, "bader_charges": {"method": "Bader's partition of r²SCAN's density in our DFT code, on VASP's structures and spins, in units of e. They are usually much smaller than formal charges.", "by_the_cell's_charge": {"+1": {"guest": 0.01, "nearest_neighbours": [{"element": "Zn", "count": 1, "mean_charge": 0.92, "in_the_perfect_crystal": 0.97}, {"element": "S", "count": 2, "mean_charge": -0.78, "in_the_perfect_crystal": -0.97}]}, "−1": {"guest": 0.02, "nearest_neighbours": [{"element": "Zn", "count": 1, "mean_charge": 0.28, "in_the_perfect_crystal": 0.97}, {"element": "S", "count": 2, "mean_charge": -0.81, "in_the_perfect_crystal": -0.97}]}}}, "second_code": {"method": "Our DFT code repeated the stable states in r²SCAN as single points on VASP's structures and spins, with its own PAW files and its own energies of the elements. It then searched each for a lower electronic state, with the spin free and the atoms held. The structures, the band edges, any change in a larger supercell and any hydrogen-like estimate are taken from the first calculation, so those aren't checked. For a localised carrier only the closed shell at its structure was repeated, since its energy is taken from that.", "formation_energy_from_the_elements_in_mid_gap": {"VASP_eV": 2.61, "dft_eV": 2.61, "difference_as_percent": 0.1}, "search_by_charge": {"+1": "It found no state more than 0.05 eV lower.", "−1": "It found no state more than 0.05 eV lower."}}}, "HSE06": {"method": {"name": "HSE06 supercell at one k-point, with the atoms relaxed from where r²SCAN left them after a search in PBEsol, and corrected for its size, with r²SCAN's changes of energy in a larger supercell of 128 atoms", "program": "Our DFT code, after the semilocal runs in VASP 6.6.1, with our own scripts for the search, the relaxations and the size correction", "known_error": "As it's run here, against 9 measured levels of interstitials (all in Si or Ge), this method was 0.13 eV off on average, or 12% of the gap (28% at worst), where guessing mid-gap is 26% off. Any that it didn't find in the gap (2) count as at its edge. That missed our pass mark, since it lacked over a fifth of the levels. It gave no value for 1 more. As it's run here, against 33 measured levels of 4d and 5d metals on a site (21 in Si or Ge), this method was 0.12 eV off on average, or 10% of the gap (32% at worst), and mostly too high, where guessing mid-gap is 26% off. Any that it didn't find in the gap (6) count as at its edge. That passed our mark. The tests of the method as it's run here weren't blind: the calculation, and our rules for which values count, were refined after results on those cases had been seen, though nothing was fitted to them."}, "values": {"host_band_gap_eV": 3.38, "stable_charges": [1, 0, -1], "transition_levels": [{"charges": "+1/0", "above_valence_band_eV": 3.02, "below_conduction_band_eV": 0.35}, {"charges": "0/-1", "above_valence_band_eV": 3.08, "below_conduction_band_eV": 0.3}], "capture_of_a_carrier": {"charge_before": 0, "captures": "hole", "zero_phonon_line_eV": 3.02, "relaxation_energy_eV": 0.87, "mean_phonon_energy_meV": 25, "huang_rhys_factor": 34.7, "classical_barrier_to_nonradiative_capture_eV": 1.35, "emission_peak_if_radiative_eV": 2.16, "emission_width_at_300_K_eV": 0.52}}}, "DD-RSH-CAM": {"method": {"name": "DD-RSH-CAM supercell at one k-point, with the atoms relaxed from where r²SCAN left them after a search in PBEsol, and corrected for its size, with r²SCAN's changes of energy in a larger supercell of 128 atoms", "program": "Our DFT code, after the semilocal runs in VASP 6.6.1, with our own scripts for the search, the relaxations and the size correction", "known_error": "As it's run here, against 9 measured levels of interstitials (all in Si or Ge), this method was 0.23 eV off on average, or 20% of the gap (54% at worst), and mostly too high, where guessing mid-gap is 26% off. Any that it didn't find in the gap (2) count as at its edge. That missed our pass mark, since it lacked over a fifth of the levels. It gave no value for 1 more. As it's run here, against 31 measured levels of 4d and 5d metals on a site (21 in Si or Ge), this method was 0.17 eV off on average, or 13% of the gap (32% at worst), and mostly too high, where guessing mid-gap is 25% off. Any that it didn't find in the gap (6) count as at its edge. That passed our mark. It gave no value for 2 more. The tests of the method as it's run here weren't blind: the calculation, and our rules for which values count, were refined after results on those cases had been seen, though nothing was fitted to them."}, "values": {"host_band_gap_eV": 4.09, "stable_charges": [1, 0, -1], "transition_levels": [{"charges": "+1/0", "above_valence_band_eV": 3.46, "below_conduction_band_eV": 0.63}, {"charges": "0/-1", "above_valence_band_eV": 3.64, "below_conduction_band_eV": 0.45}], "capture_of_a_carrier": {"charge_before": 0, "captures": "hole", "zero_phonon_line_eV": 3.46, "relaxation_energy_eV": 0.79, "mean_phonon_energy_meV": 27, "huang_rhys_factor": null, "classical_barrier_to_nonradiative_capture_eV": 2.25, "emission_peak_if_radiative_eV": 2.67, "emission_width_at_300_K_eV": 0.5}}}}, "agreement": "The functionals HSE06 and DD-RSH-CAM agree that this defect can turn positive (a donor level) or negative (an acceptor level), and that it is stable at a charge of +1, 0 and −1. A level counts here however deep it is, and needn't dope the crystal. The defect has no settled list of charges in r²SCAN. Of the levels that can be compared, (+1/0) differs most: HSE06 and DD-RSH-CAM put it 89% and 85% of the way up their gaps, and differ by 4% of the gap. Levels that aren't settled in r²SCAN are left out of this comparison, and may differ more. These results aren't independent: the hybrids start from r²SCAN's structures and spins, or from each other's, and try no other charge, and r²SCAN takes HSE06's band edges.", "formation_energy_from_the_elements_in_mid_gap": {"about": "The guest comes from its element at 0 K, and any atom that it replaces returns to its own, so no compound limits their chemical potentials. The Fermi level is in the middle of HSE06's gap, and each method has its own lowest charge there. The elements have r²SCAN's structures and magnetic orders in each method, but for weak moments and moves worth under 0.05 eV, and any change that r²SCAN found in a larger supercell is added in each. Unless it's noted otherwise, the r²SCAN and rev-vdW-DF2 values are VASP's, shifted by our DFT code's difference from it on single points in r²SCAN. The HSE06 value comes from the same code and supercells as its levels, with no dispersion forces. The rev-vdW-DF2 value comes from single points in VASP on r²SCAN's structures and spins, at each charge within 0.5 eV of the lowest in r²SCAN. HSE06's and rev-vdW-DF2's formation energies haven't been checked against measurements.", "r²SCAN": {"program": "VASP, shifted towards our DFT code", "charge": 1, "energy_eV": 2.61}, "HSE06": {"program": "our DFT code", "charge": 1, "energy_eV": 2.77, "by_charge_with_fermi_level_at_valence_band_top_eV": {"+1": 1.08, "0": 4.11, "−1": 7.18}}, "rev-vdW-DF2": {"program": "VASP, shifted towards our DFT code", "charge": 1, "energy_eV": 2.71}, "agreement": {"on_the_sign": "they agree", "spread_eV": 0.16, "spread_as_percent_of_the_mean_size": 6}}, "explaining_quantities": {"about": "These are for the first supercell, and the charges that came out stable, except those whose energy is only an estimate. Each functional relaxes from the last one's structure, and stops once it's predicted to gain under 8 meV more (16 in r²SCAN, after its first step), so distances may be a few hundredths of an Å off its own minimum, or still the last one's. One k-point can split bonds that should be equal, by as much as 6% for a soft centre in a narrow gap, and so a splitting of that size doesn't show a real distortion. A guest's move off its site may be false too. Orbitals are Kohn–Sham ones at the supercell's one k-point, which misses the band edges, and count from that functional's own valence-band top with no correction for the cell's charge, so they aren't transition levels. The nearest atoms needn't all be bonded.", "host_band_edges_on_r²SCAN's_structure_with_the_mean_potentials_aligned": {"r²SCAN": {"valence_band_top_eV": 0.0, "conduction_band_bottom_eV": 2.7}, "HSE06": {"valence_band_top_eV": -0.45, "conduction_band_bottom_eV": 2.92}}, "host_static_permittivity_in_r²SCAN_principal_values": [8.5, 8.5, 8.5], "r²SCAN": {"moments_and_shares": "within VASP's atomic spheres", "by_charge": {"+1": {"is_settled": false, "no_atom_moved_in_this_functional": true, "nearest_atoms_Å": {"S": [2.29, 2.29], "Zn": [2.41, 3.04]}, "largest_move_of_a_host_atom_Å": 0.9, "the_cell's_moment_μB": 0, "highest_filled_orbital": {"eV": -0.12, "percent_on_the_guest": 1}, "lowest_empty_orbital": {"eV": 3.41, "percent_on_the_guest": 16}}, "0": {"is_settled": false, "nearest_atoms_Å": {"S": [2.27, 2.3], "Zn": [2.52, 3.06]}, "largest_move_of_a_host_atom_Å": 1.44, "percent_of_the_trapped_carrier_on_the_guest": 1}, "-1": {"is_settled": false, "nearest_atoms_Å": {"S": [2.28, 2.3], "Zn": [2.58, 3.11]}, "largest_move_of_a_host_atom_Å": 1.54, "the_cell's_moment_μB": 0, "highest_filled_orbital": {"eV": 2.22, "percent_on_the_guest": 2}, "lowest_empty_orbital": {"eV": 3.73, "percent_on_the_guest": 1}}}}, "HSE06": {"moments_and_shares": "Hirshfeld's and Voronoi's, in our DFT code", "by_charge": {"+1": {"nearest_atoms_Å": {"S": [2.27, 2.27], "Zn": [2.41, 3.04]}, "largest_move_of_a_host_atom_Å": 0.89, "the_cell's_moment_μB": 0, "highest_filled_orbital": {"eV": -0.16, "percent_on_the_guest": 1}, "lowest_empty_orbital": {"eV": 4.18, "percent_on_the_guest": 12}}, "0": {"nearest_atoms_Å": {"S": [2.26, 2.29], "Zn": [2.54, 3.06]}, "largest_move_of_a_host_atom_Å": 1.43, "the_cell's_moment_μB": 1, "moment_on_the_guest_μB": 0.01, "highest_filled_orbital": {"eV": 2.4, "percent_on_the_guest": 1}, "lowest_empty_orbital": {"eV": 3.68, "percent_on_the_guest": 1}}, "-1": {"nearest_atoms_Å": {"S": [2.27, 2.3], "Zn": [2.58, 3.09]}, "largest_move_of_a_host_atom_Å": 1.5, "the_cell's_moment_μB": 0, "highest_filled_orbital": {"eV": 2.53, "percent_on_the_guest": 1}, "lowest_empty_orbital": {"eV": 4.45, "percent_on_the_guest": 1}}}}, "DD-RSH-CAM": {"moments_and_shares": "Hirshfeld's and Voronoi's, in our DFT code", "by_charge": {"+1": {"nearest_atoms_Å": {"S": [2.27, 2.27], "Zn": [2.42, 3.04]}, "largest_move_of_a_host_atom_Å": 0.87, "the_cell's_moment_μB": 0, "highest_filled_orbital": {"eV": -0.17, "percent_on_the_guest": 1}, "lowest_empty_orbital": {"eV": 4.93, "percent_on_the_guest": 10}}, "0": {"nearest_atoms_Å": {"S": [2.26, 2.3], "Zn": [2.54, 3.05]}, "largest_move_of_a_host_atom_Å": 1.43, "the_cell's_moment_μB": 1, "moment_on_the_guest_μB": 0.01, "highest_filled_orbital": {"eV": 2.69, "percent_on_the_guest": 1}, "lowest_empty_orbital": {"eV": 4.47, "percent_on_the_guest": 1}}, "-1": {"nearest_atoms_Å": {"S": [2.28, 2.3], "Zn": [2.58, 3.09]}, "largest_move_of_a_host_atom_Å": 1.49, "the_cell's_moment_μB": 0, "highest_filled_orbital": {"eV": 2.85, "percent_on_the_guest": 1}, "lowest_empty_orbital": {"eV": 5.2, "percent_on_the_guest": 1}}}}}, "structure": {"host": {"relaxed_in": "r²SCAN", "relaxed_by": "our DFT code", "cell": {"a": 5.39}, "sites": [["Zn", "4a", 0, 0, 0], ["S", "4c", 0.25, 0.25, 0.25]], "starting_structure": "a measured one from the Crystallography Open Database"}, "defect_in_r²SCAN": {"supercell_vectors_Å": [[-8.085, 0.0, 8.085], [0.0, 8.085, 8.085], [-8.085, 8.085, 0.0]], "the_16_nearest_atoms_from_the_guest_by_charge_Å": {"+1, not settled": [["S", -1.61, 0.03, -1.63], ["S", 1.63, 0.03, 1.61], ["Zn", 0.01, -2.41, -0.01], ["Zn", -0.01, 1.26, 2.77], ["Zn", -2.77, 1.26, 0.0], ["Zn", 2.79, 1.25, -0.03], ["Zn", 0.03, 1.25, -2.79], ["S", -1.34, 2.54, 1.33], ["S", 1.36, 2.54, -1.36], ["S", -1.46, -3.04, 1.46], ["S", 1.48, -3.04, -1.48], ["Zn", 0.01, 3.91, -0.02], ["Zn", -2.7, -1.45, 2.7], ["Zn", 2.72, -1.45, -2.73], ["Zn", 2.77, -1.64, 2.75], ["Zn", -2.75, -1.63, -2.77]], "0, not settled": [["S", -1.6, 0.22, -1.6], ["S", 1.61, 0.34, 1.61], ["Zn", 0.85, -2.22, 0.85], ["Zn", -2.7, 1.44, 0.06], ["Zn", 0.06, 1.44, -2.7], ["Zn", 0.02, 1.52, 2.85], ["Zn", 2.85, 1.52, 0.02], ["S", -1.3, 2.75, 1.4], ["S", 1.4, 2.76, -1.3], ["S", 1.49, -2.72, -1.34], ["S", -1.34, -2.72, 1.49], ["Zn", 2.77, -1.28, -2.61], ["Zn", -2.61, -1.28, 2.77], ["Zn", 2.67, -1.49, 2.67], ["Zn", 0.06, 4.11, 0.06], ["Zn", -2.75, -1.4, -2.75]], "-1, not settled": [["S", -1.61, 0.23, -1.61], ["S", 1.59, 0.46, 1.6], ["Zn", 0.87, -2.26, 0.88], ["Zn", 0.01, 1.49, -2.72], ["Zn", -2.73, 1.49, 0.02], ["Zn", 2.82, 1.56, 0.01], ["Zn", 0.01, 1.56, 2.82], ["S", 1.46, -2.67, -1.42], ["S", -1.42, -2.67, 1.46], ["S", 1.38, 2.78, -1.32], ["S", -1.32, 2.78, 1.38], ["Zn", 2.51, -1.59, 2.51], ["Zn", 2.74, -1.24, -2.65], ["Zn", -2.65, -1.24, 2.75], ["Zn", 0.03, 4.14, 0.03], ["Zn", -2.8, -1.33, -2.79]]}}}, "notes": {"on all the methods": ["Charges from +3 to −1 were calculated, in a supercell of 54 atoms whose images lie 11.4 Å apart. There, at one mean-value k-point, away from Γ, VASP relaxed 103 defect structures with PBEsol, and then, with r²SCAN, the best at each charge that the defect held. A relaxation stops, often at its first step in the second functional, once it is predicted to gain under 4 meV more in the first or 8 meV in the second (16 after its first step), and that gain is counted. One that runs out of steps may have up to 50 meV left. The size correction (after Kumagai and Oba) uses a static permittivity of 8.5. Of the structures in PBEsol, 72 began from random places, at charges of +1, 0 and −1. An earlier best structure at each such charge was also relaxed further in PBEsol, towards a tolerance of 0.2 meV. Where PBEsol left other forms near the best there, the lowest few were relaxed in r²SCAN too. Last, nine in PBEsol began from the best structure of a nearby charge. That stage found no clearly lower state that is counted.", "Only its likeliest places and some random ones were calculated, so a lower one may have been missed.", "A guest that takes a host atom's site, and leaves that atom between the others, can count as this defect too, but the search often misses such forms. The values aren't compared with those of the two as separate defects, which may cost less.", "Only the nearest neighbours are listed, so longer bonds may be left out.", "Every value leaves out spin–orbit coupling, which in r²SCAN narrows the host's gap by 0.02 eV (1%). It is strong in the 5d shell of Au, so any level or spin that involves that shell is less sure.", "The host was relaxed with its symmetry kept. On a coarser k-mesh that both codes took, VASP's gap with the supercell's PAW files differs from our DFT code's in HSE06 by −0.023 eV (−0.7%), and in DD-RSH-CAM by −0.018 eV (−0.4%).", "DD-RSH-CAM's share of exact exchange comes from the electronic permittivity in r²SCAN, and wasn't made self-consistent. Fitted to the screening in the random-phase approximation on r²SCAN's bands, its inverse range is 1.30 Å⁻¹.", "The search can still miss a lower structure. In 91 settled defects of a random sample, twelve further random starting structures at each charge that they held lowered the least energy at some Fermi level by over 0.1 eV in 11, in r²SCAN's first supercell. The median of those falls was 0.4 eV (17% of the gap), and the largest 1.9 eV. Counting unstable charges too, 27 of 424 states fell by over 0.1 eV. This record's search had one more round than was tested there, and how often that still misses a structure wasn't measured.", "To scale any error here, 0.1 eV is 3% of this crystal's gap in HSE06. The tests and other runs of ours that the methods' notes cite mostly used earlier builds of the programs."], "on r²SCAN": ["Aligned by the mean electrostatic potential, HSE06's valence-band top lies 0.45 eV below r²SCAN's, and its conduction-band bottom 0.22 eV above r²SCAN's, whose gap is 2.70 eV with the supercell's settings. Unless it is said below, a deep level stays put while those edges move, so its depth changes by that edge's shift.", "With r²SCAN, VASP also relaxed the states that are stable or nearly so in a larger supercell, of 128 atoms whose images lie 15.2 Å apart, and corrected them likewise. That changed their energies by −0.04 eV at +1, −0.01 eV at 0, +0.02 eV at 0 with the electron trapped and −0.15 eV at −1. The results include those changes, while the structures are the first cell's. Any other charge takes the change of the nearest one that was repeated without a trapped carrier. Counting from the valence-band top, the first cell alone gave (+1/0) at 2.72 eV; (0/−1) unsettled at 3.34 eV. Not all of that is settled.", "The charges' crossing (+1/−1) lies 2.97 eV above the valence-band top.", "At a charge of +1, it has 2 S at 2.29 Å and 1 Zn at 2.41 Å, and one Zn atom has moved 0.9 Å away from it. At a charge of −1, it has 2 S at 2.29 Å and 1 Zn at 2.58 Å, and one Zn atom has moved 1.5 Å away from it. At a charge of 0 the defect has the localised electron. 36% of its orbital is on one Zn, with 22% in all on three S and 8% on another Zn nearby. The first Zn's 2 bonds to S, of 2.17 Å, lengthen by 0.17 Å. The angle between those two bonds closes from 146° to 118°.", "The following capture's numbers are only for information, and aren't settled, since the energy of one of its two charges isn't. At a charge of 0 the defect can capture a hole from the valence-band top, which frees 2.78 eV. The atoms then move, by 10.1 amu^½ Å in mass-weighted distance, and give 0.96 eV to phonons, so the emission peaks at 1.81 eV. That relaxation includes its change of +0.08 eV from the first supercell to the larger one in r²SCAN. Of the first supercell's 0.88 eV, 0.14 eV is the correction for the cell's size, mostly for the ions' polarisation beyond it. The motion and its forces are only those within the cell. By the forces that set off that motion, the phonons' mean energy is 23 meV, and so the Huang–Rhys factor is 42. That makes the band 0.35 eV wide at half its height in the cold, and 0.54 eV at 300 K. The two states' parabolas cross 0.86 eV up, which is the classical barrier to capture without light. Any error in HSE06's gap passes into these energies.", "Where Au has a partly filled d or f shell, its levels are less sure, since r²SCAN misplaces such a shell.", "At a charge of 0 the electron is loosely trapped. In our tests such ones came out up to 1.1 eV deeper than in HSE06, so that charge's energy and levels aren't settled.", "These numbers aren't settled, and are only for information. The charges that came out stable are +1, 0 and −1. With the Fermi level at the valence-band top, the formation energy came out at 1.75 eV at a charge of +2 and 3.70 eV at 0. A localised carrier's energy is from an orbital of the distorted cell without it, and moves with its band edge from r²SCAN to HSE06. Counted from the valence-band top, the runs put the level (+1/0) at 2.77 eV and the level (0/−1) at 3.17 eV.", "With the Fermi level at the valence-band top, the formation energy is 3.02 eV at a charge of +3. By these runs that charge is never stable, and in a larger cell the defect may not keep it.", "HSE06 often makes so wide a gap too narrow, by a few tenths of an eV or, in the widest, by over 2 eV, so levels may lie further from one edge or both than is given, and one just inside the true gap may be missed. The edges' error also passes into the formation energies of charged states, and of those with a shallow or localised carrier.", "The chemical potentials rest on energies at 0 K in r²SCAN, by our DFT code, of the elements, the host and any competing phases, each relaxed within its symmetry and searched for lower magnetic states in small cells. Those phases were picked from lists of known and predicted crystals by earlier calculations and learned potentials' estimates, so one may have been missed. Unmeasured cells that seem to be only the host with a little of the guest weren't counted."], "on HSE06": ["Our DFT code then relaxed the perfect cell and six of the defect's structures in HSE06, on the same lattice. The perfect cell's atoms hardly moved. The valence-band top is the perfect cell's highest level, moved by HSE06's step from its k-point to the true top, and the gap of 3.4 eV is HSE06's by our DFT code.", "At each structure's end our DFT code searched for a lower electronic state, with the net spin free. The atoms were held in that search, so it can miss a state that is lower only once they have moved. For the states that count it found none more than 0.03 eV lower.", "With r²SCAN, VASP also relaxed the states that are stable or nearly so in a larger supercell, of 128 atoms whose images lie 15.2 Å apart, and corrected them likewise. That changed their energies by −0.04 eV at +1, +0.02 eV at 0 and −0.15 eV at −1. HSE06 wasn't run in that cell, and its energies at those charges are given the same changes. Any other charge takes the change of the nearest one that was repeated without a trapped carrier. Where its own electron is spread and not trapped, that state takes the change of the one without it.", "As the Fermi level rises through the gap, the defect's charge goes from +1 to 0, then −1. (+1/0) lies 3.02 eV above the valence-band top and 0.35 eV below the conduction-band bottom. (0/−1) lies 3.08 eV above the valence-band top and 0.30 eV below the conduction-band bottom.", "Counting from the valence-band top, the study from r²SCAN's energies, in the same gap, has (+1/0) at 2.78 eV; (0/−1) unsettled at 3.17 eV. That study's energy at a charge of 0 isn't plain r²SCAN's, whose self-interaction tends to spread a carrier. The trapped electron's energy is taken from its orbital, as calculated in the same structure without that carrier. Not all of that study's levels are settled.", "At a charge of +1, it has 2 S at 2.27 Å and 1 Zn at 2.41 Å, and one Zn atom has moved 0.9 Å away from it. At a charge of 0, with one unpaired electron and 33% of the atoms' spin on one Zn, it has 2 S at 2.26 to 2.29 Å and 1 Zn at 2.54 Å, and one Zn atom has moved 1.4 Å away from it. At a charge of −1, it has 2 S at 2.29 Å and 1 Zn at 2.58 Å, and one Zn atom has moved 1.5 Å away from it.", "The defect's own relaxation in HSE06 gained 0.27 eV at +3, 0.08 eV at +2, 0.01 eV at +1, 0.01 eV at 0 and 0.02 eV at −1. With self-interaction taken out, the study in r²SCAN traps an electron 0.60 eV from the conduction-band bottom, at a charge of 0. Methods can differ by half an eV or more on such a carrier, even on one structure.", "At a charge of 0 the defect can capture a hole from the valence-band top, which frees 3.02 eV. The atoms then move, by 9.9 amu^½ Å in mass-weighted distance, and give 0.87 eV to phonons, so the emission peaks at 2.16 eV. That relaxation includes its change of +0.08 eV from the first supercell to the larger one in r²SCAN. Of the first supercell's 0.79 eV, 0.11 eV is the correction for the cell's size, mostly for the ions' polarisation beyond it. The motion and its forces are only those within the cell. By the forces that set off that motion, the phonons' mean energy is 25 meV, and so the Huang–Rhys factor is 35. That makes the band 0.35 eV wide at half its height in the cold, and 0.52 eV at 300 K. The two states' parabolas cross 1.3 eV up, which is the classical barrier to capture without light. Any error in HSE06's gap passes into these energies. Stiff modes rule the phonons' mean energy, so the Huang–Rhys factor is a lower bound. This isn't the light of a transition within Au's own d or f shells, which wasn't calculated. This hybrid's light, as it's calculated here, wasn't checked against measurement.", "Where Au has a partly filled d or f shell, its levels are less sure, since its starting structures and spins come from semilocal functionals, and a hybrid too can misplace such a shell.", "The charge 0 is stable by only 0.03 eV, which is within this method's error, so it may not be stable at all. HSE06 often makes so wide a gap too narrow, by a few tenths of an eV or, in the widest, by over 2 eV, so levels may lie further from one edge or both than is given, and one just inside the true gap may be missed."], "on DD-RSH-CAM": ["Our DFT code then relaxed the perfect cell and six of the defect's structures in DD-RSH-CAM, on the same lattice. The perfect cell's atoms hardly moved. The valence-band top is the perfect cell's highest level, moved by DD-RSH-CAM's step from its k-point to the true top, and the gap of 4.1 eV is DD-RSH-CAM's by our DFT code. DD-RSH-CAM's share of exact exchange falls from 100% at short range to 18% at long range, which is the inverse of the crystal's electronic permittivity, and is half way between at 0.4 Å.", "At each structure's end our DFT code searched for a lower electronic state, with the net spin free. The atoms were held in that search, so it can miss a state that is lower only once they have moved. For the states that count it found none more than 0.03 eV lower.", "With r²SCAN, VASP also relaxed the states that are stable or nearly so in a larger supercell, of 128 atoms whose images lie 15.2 Å apart, and corrected them likewise. That changed their energies by −0.04 eV at +1, +0.02 eV at 0 and −0.15 eV at −1. DD-RSH-CAM wasn't run in that cell, and its energies at those charges are given the same changes. Any other charge takes the change of the nearest one that was repeated without a trapped carrier. Where its own electron is spread and not trapped, that state takes the change of the one without it.", "As the Fermi level rises through the gap, the defect's charge goes from +1 to 0, then −1. (+1/0) lies 3.46 eV above the valence-band top and 0.63 eV below the conduction-band bottom. (0/−1) lies 3.64 eV above the valence-band top and 0.45 eV below the conduction-band bottom.", "Counting from the valence-band top, the study from r²SCAN's energies, in HSE06's gap of 3.4 eV, has (+1/0) at 2.78 eV; (0/−1) unsettled at 3.17 eV. That puts (+1/0) 0.60 eV below HSE06's conduction-band bottom. That study's energy at a charge of 0 isn't plain r²SCAN's, whose self-interaction tends to spread a carrier. The trapped electron's energy is taken from its orbital, as calculated in the same structure without that carrier. Not all of that study's levels are settled.", "At a charge of +1, it has 2 S at 2.27 Å and 1 Zn at 2.42 Å, and one Zn atom has moved 0.9 Å away from it. At a charge of 0, with one unpaired electron and 34% of the atoms' spin on one Zn, it has 2 S at 2.26 to 2.30 Å and 1 Zn at 2.54 Å, and one Zn atom has moved 1.4 Å away from it. At a charge of −1, it has 2 S at 2.29 Å and 1 Zn at 2.58 Å, and one Zn atom has moved 1.5 Å away from it.", "The defect's own relaxation in DD-RSH-CAM gained 0.41 eV at +3, 0.13 eV at +2, 0.02 eV at +1, 0.02 eV at 0 and 0.03 eV at −1. With self-interaction taken out, the study in r²SCAN traps an electron 0.60 eV from the conduction-band bottom, at a charge of 0. Methods can differ by half an eV or more on such a carrier, even on one structure.", "At a charge of 0 the defect can capture a hole from the valence-band top, which frees 3.46 eV. The atoms then move, by 10.0 amu^½ Å in mass-weighted distance, and give 0.79 eV to phonons, so the emission peaks at 2.67 eV. That relaxation includes its change of +0.08 eV from the first supercell to the larger one in r²SCAN. Of the first supercell's 0.71 eV, 0.11 eV is the correction for the cell's size, mostly for the ions' polarisation beyond it. The motion and its forces are only those within the cell. By the forces that set off that motion, the phonons' mean energy is 27 meV. That makes the band 0.35 eV wide at half its height in the cold, and 0.50 eV at 300 K. The two states' parabolas cross 2.2 eV up, which is the classical barrier to capture without light. Any error in DD-RSH-CAM's gap passes into these energies. Stiff modes rule the phonons' mean energy, and far softer ones the atoms' motion, so that Huang–Rhys factor can't be trusted. This isn't the light of a transition within Au's own d or f shells, which wasn't calculated. This hybrid's light, as it's calculated here, wasn't checked against measurement.", "Where Au has a partly filled d or f shell, its levels are less sure, since its starting structures and spins come from semilocal functionals, and a hybrid too can misplace such a shell.", "The charge 0 is stable by only 0.09 eV, which is within this method's error, so it may not be stable at all."]}, "run_times": ["HSE06 single point, with a search for lower states, in our DFT code, 2 runs (54 to 55 atoms): 101 to 185 s each on 8 vCPUs (AMD EPYC, Intel Xeon).", "HSE06 relaxation, with a search for lower states, in our DFT code, 7 runs (54 to 55 atoms): 49 to 391 s each on 8 vCPUs (AMD EPYC, Intel Xeon).", "HSE06 band edges of the host in our DFT code (2 atoms): 5 s on 16 vCPUs (AMD EPYC).", "DD-RSH-CAM single point, with a search for lower states, in our DFT code, 2 runs (54 to 55 atoms): 145 to 146 s each on 8 vCPUs (AMD EPYC, Intel Xeon).", "DD-RSH-CAM relaxation, with a search for lower states, in our DFT code, 7 runs (54 to 55 atoms): 76 to 1,131 s each on 8 vCPUs (AMD EPYC, Intel Xeon).", "DD-RSH-CAM band edges of the host in our DFT code (2 atoms): 6 s on 16 vCPUs (AMD EPYC).", "HSE06 single point of a reference in our DFT code (1 atoms): 9 s on 8 vCPUs (AMD EPYC).", "r²SCAN single point, with a search for lower states, in our DFT code, 4 runs (54 to 55 atoms): 30 to 78 s each on 8 vCPUs (AMD EPYC, Intel Xeon).", "r²SCAN single point of a reference in our DFT code (1 atoms): 3 s on 8 vCPUs (AMD EPYC)."]}